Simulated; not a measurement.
{"material": "amorphous SiO₂/largely crystalline HfO₂ with an oxide layer of 50% Ce and 50% Yb, at 3.6×10¹⁴ cations/cm²", "family": "thinner and thicker dipole layers between amorphous silica and largely crystalline hafnia", "design": {"dopant": "Ce", "codopant": "Yb", "share": 50, "cations": 4}, "added_cations_1e14_per_cm2": {"Ce": 1.81, "Yb": 1.81}, "method": "Learned potentials made this structure. NEP89 quenched the two films, and PET-MAD relaxed them, and then, with every mass set to 25 u, melted the middle of the stack at 5000 K, held it at 3200 K for 4.5 ps, cooled it to 1400 K in 9 ps and then to 100 K, and relaxed it. r²SCAN in VASP at 420 eV (PAW, Γ point, dipole correction) then relaxed it for up to 12 steps, towards 0.12 eV/Å. Atoms tagged 0 stayed where the potentials put them, and those tagged 2 moved as one body. A threshold shift is the vacuum step of a blank, which is the same stack with a layer of HfO₂, less this stack's. The learned potential is poor for open 4f shells, so it melted Lu in place of Yb, and only the DFT relaxation tells the two apart. There Yb is trivalent, with its 4f electrons held in the core, so their levels are left out of the gap. Our DFT code has no PAW file of Eu, Gd or Yb with 4f in the core, so VASP calculated these cells. The undoped ones are our DFT code's. The blank's layer has as many cations as this one. What HSE06 adds to the blank is taken from a blank with eight. No cell was tested for whether bonds still join the silica to the hafnia.", "check_against_measurements": "At this dose the method failed its check. With La, Al and Y, mean shifts from the blank were 0.165 V off, where predicting no shift gives 0.166, though the three came out in the measured order. From the stack with no layer, which wasn't the check's zero, they were 0.05 V off. The measured values were interpolated or scaled from other doses, and the other elements and quantities are unchecked at this one. No measured shift was compared for Ce. No measured shift was compared for Yb.", "limits": "There is no silicon channel, gate metal or fixed charge, and the layer was put at the interface by hand. The potentials have no explicit long-range electrostatics. PET-MAD's energies favour large dipoles more than r²SCAN's do, so it probably exaggerates differences between layers. The slab's free faces can set its gap. The melt's height is fixed by an assumed volume for each oxide, which the added thickness mostly repeats.", "note": "This is one small glass. Its step scatters from glass to glass by 0.6 to 1.2 V, depending on the layer, so only the mean of many is a prediction. A state's shares are of its weight inside VASP's PAW spheres, and another division would give other shares.", "zero_of_the_shifts": "The blank only adds HfO₂ to HfO₂, which should shift nothing, yet its vacuum step lies 0.21 ± 0.05 V from that of the stack with no layer, for an unknown cause. So the zero of these shifts is unsure by about that much, and those from the blank were mostly more negative than the measured ones.", "threshold_shift_of_all_cells_V": {"mean": -0.228, "standard_error": 0.074, "cells": 122, "mean_from_the_stack_with_no_layer": -0.015}, "r2SCAN": {"vacuum_step_hafnia_less_silica_eV": -1.804, "slab_gap_eV": 1.176, "highest_filled_state_shares": {"O": 0.93, "Si": 0.0, "Hf": 0.02, "Ce": 0.02, "Yb": 0.02}, "lowest_empty_state_shares": {"O": 0.02, "Si": 0.0, "Hf": 0.01, "Ce": 0.97, "Yb": 0.0}, "threshold_shift_V": 0.375, "largest_force_left_eV_per_angstrom": 1.307, "dopants": {"Ce": {"effective_coordination_number": 4.61, "oxygen_bond_angstrom": 2.217, "share_of_its_oxygens_on_Si": 0.09, "share_of_its_oxygens_on_Hf": 0.82}, "Yb": {"effective_coordination_number": 4.6, "oxygen_bond_angstrom": 2.147, "share_of_its_oxygens_on_Si": 0.3, "share_of_its_oxygens_on_Hf": 0.6}}, "Si_O_Si_bridges": 43, "oxygens_on_one_Si": 10, "O_O_bonds": 0}, "structure_from_the_learned_potentials": {"cell_angstrom": [10.5, 10.5, 28.0], "elements": "O O O O O Si Si O O O O O O O Si O O Si O O O Si Si Si Si O O Si O O O Si O Si O O O O O O O Si O O O Si O Si O O Si Si O O Si O Si O O Si Si O O O Si O Si O O Si O Si O O O O Hf Hf O Hf Hf O O O O O O O O Hf O O Hf Hf O Hf O Hf Hf O O O Hf O Hf Hf O Hf O Hf O O O O Hf O Hf Hf O Hf O Hf O Hf O O O O O O O O O O O O O O O Hf Hf Hf O O Ce Yb O O O O O O Yb O Ce", "tags": "00010000110000011110000101110100111110010010011010111110110100111001111021121221221111122221212221111121122211212212122211121112221211222121211211111111111", "positions_angstrom": [[8.595, 2.858, 5.254], [7.49, 2.323, 7.565], [4.572, 2.184, 7.849], [3.385, 7.615, 13.276], [8.938, 7.068, 8.506], [7.246, 3.088, 6.156], [4.482, 1.883, 6.26], [7.182, 4.684, 6.438], [5.922, 1.645, 12.61], [4.612, 0.072, 9.62], [0.291, 10.341, 7.919], [3.583, 8.041, 5.803], [9.866, 8.601, 6.213], [5.073, 6.066, 6.367], [10.054, 2.414, 5.857], [10.001, 4.662, 11.715], [1.489, 6.578, 11.886], [4.804, 1.671, 9.398], [3.759, 2.491, 10.346], [5.875, 2.416, 5.576], [7.478, 7.368, 6.404], [3.532, 6.531, 6.407], [8.811, 2.454, 8.487], [3.135, 7.286, 14.878], [6.568, 6.095, 6.941], [8.882, 3.765, 9.396], [2.102, 0.042, 10.2], [3.54, 3.908, 11.08], [2.935, 6.519, 7.927], [3.513, 5.033, 9.923], [10.207, 0.818, 5.519], [3.209, 9.513, 6.39], [1.995, 3.978, 11.748], [8.645, 8.131, 14.218], [1.422, 9.122, 12.262], [0.569, 1.244, 11.972], [9.031, 1.164, 9.39], [2.65, 5.409, 5.593], [6.499, 6.269, 8.562], [6.287, 2.003, 9.984], [4.184, 0.282, 6.015], [2.167, 3.931, 6.134], [0.966, 5.436, 9.672], [8.343, 9.506, 8.032], [10.048, 2.59, 7.467], [7.673, 6.793, 9.564], [4.56, 4.214, 12.273], [9.527, 10.202, 8.929], [7.868, 5.664, 10.722], [0.786, 3.398, 5.431], [2.435, 7.903, 11.989], [1.731, 0.165, 11.806], [9.614, 9.373, 10.327], [3.28, 8.289, 10.594], [0.958, 5.206, 11.281], [2.064, 4.099, 7.768], [3.28, 9.618, 9.591], [2.622, 8.795, 15.547], [1.741, 9.798, 5.795], [8.641, 4.25, 10.9], [8.673, 8.107, 7.237], [3.147, 9.31, 7.993], [7.681, 8.902, 15.269], [4.491, 6.72, 15.574], [8.238, 9.196, 11.229], [3.262, 2.797, 5.729], [2.335, 5.307, 8.839], [7.311, 8.168, 10.343], [7.624, 0.181, 11.42], [6.994, 1.664, 11.419], [8.398, 8.498, 12.655], [0.245, 10.005, 6.329], [3.867, 2.84, 22.679], [5.11, 2.838, 19.063], [0.05, 8.185, 17.209], [1.426, 2.839, 22.739], [6.328, 2.938, 17.164], [2.575, 4.589, 22.314], [9.075, 8.088, 20.725], [5.117, 2.987, 13.725], [10.486, 6.338, 21.215], [9.116, 9.844, 22.675], [10.147, 6.323, 19.094], [4.771, 4.441, 17.062], [2.973, 0.632, 12.789], [10.244, 10.023, 19.188], [10.336, 2.456, 19.044], [9.115, 2.843, 22.678], [6.674, 2.841, 22.732], [2.574, 1.088, 22.313], [6.355, 1.091, 20.914], [1.896, 6.312, 15.194], [7.821, 4.59, 22.306], [8.678, 4.92, 18.517], [1.425, 9.837, 22.738], [10.488, 2.84, 21.209], [9.078, 1.097, 20.721], [3.58, 4.45, 18.647], [8.75, 1.11, 18.401], [5.019, 9.924, 19.133], [2.541, 2.656, 18.61], [7.632, 1.327, 16.691], [2.574, 8.087, 22.315], [7.788, 2.993, 18.617], [5.823, 6.335, 17.108], [5.236, 6.341, 21.205], [6.351, 4.591, 20.915], [7.822, 8.09, 22.307], [2.455, 10.047, 19.072], [1.163, 1.037, 18.44], [3.827, 1.091, 20.727], [7.711, 6.771, 18.267], [6.675, 6.341, 22.73], [3.868, 9.843, 22.684], [4.02, 1.094, 18.551], [3.826, 8.095, 20.728], [9.109, 8.235, 18.629], [7.824, 1.091, 22.304], [1.103, 1.09, 20.923], [10.49, 9.838, 21.208], [5.484, 8.375, 17.224], [3.348, 0.395, 14.903], [9.846, 4.718, 16.927], [5.237, 2.84, 21.206], [10.196, 3.426, 14.35], [5.184, 1.246, 16.964], [7.83, 9.742, 18.192], [1.101, 4.591, 20.928], [1.427, 6.338, 22.746], [3.87, 6.341, 22.682], [10.144, 8.639, 14.523], [6.675, 9.841, 22.733], [6.53, 3.34, 15.023], [3.452, 2.429, 14.591], [9.072, 4.596, 20.722], [3.823, 4.594, 20.725], [9.116, 6.34, 22.686], [2.626, 0.627, 16.907], [1.103, 8.085, 20.926], [6.485, 10.005, 16.391], [5.236, 9.841, 21.209], [0.65, 9.645, 15.798], [5.174, 10.217, 14.906], [6.352, 8.092, 20.916], [8.663, 4.451, 14.95], [0.835, 6.213, 16.98], [7.28, 4.838, 16.89], [1.244, 0.628, 14.679], [7.938, 3.023, 11.724], [4.985, 6.255, 18.97], [2.482, 6.068, 18.245], [10.29, 0.642, 17.006], [1.319, 2.395, 13.5], [8.5, 6.515, 14.439], [3.596, 8.322, 18.478]]}, "structure_after_r2SCAN": {"cell_angstrom": [10.5, 10.5, 28.0], "elements": "O O O O O Si Si O O O O O O O Si O O Si O O O Si Si Si Si O O Si O O O Si O Si O O O O O O O Si O O O Si O Si O O Si Si O O Si O Si O O Si Si O O O Si O Si O O Si O Si O O O O Hf Hf O Hf Hf O O O O O O O O Hf O O Hf Hf O Hf O Hf Hf O O O Hf O Hf Hf O Hf O Hf O O O O Hf O Hf Hf O Hf O Hf O Hf O O O O O O O O O O O O O O O Hf Hf Hf O O Ce Yb O O O O O O Yb O Ce", "tags": "00010000110000011110000101110100111110010010011010111110110100111001111021121221221111122221212221111121122211212212122211121112221211222121211211111111111", "positions_angstrom": [[8.595, 2.858, 5.254], [7.49, 2.323, 7.565], [4.572, 2.184, 7.849], [3.043, 8.019, 13.319], [8.938, 7.068, 8.506], [7.246, 3.088, 6.156], [4.482, 1.883, 6.26], [7.182, 4.684, 6.438], [5.993, 1.687, 12.589], [4.561, 0.132, 9.638], [0.291, 10.341, 7.919], [3.583, 8.041, 5.803], [9.866, 8.601, 6.213], [5.073, 6.066, 6.367], [10.054, 2.414, 5.857], [10.055, 4.656, 11.694], [1.333, 6.761, 11.864], [4.77, 1.726, 9.408], [3.699, 2.535, 10.346], [5.875, 2.416, 5.576], [7.478, 7.368, 6.404], [3.532, 6.531, 6.407], [8.811, 2.454, 8.487], [2.671, 7.801, 14.892], [6.568, 6.095, 6.941], [8.896, 3.795, 9.36], [2.024, 0.207, 10.115], [3.547, 3.953, 11.103], [2.935, 6.519, 7.927], [3.515, 5.062, 9.924], [10.207, 0.818, 5.519], [3.209, 9.513, 6.39], [2.006, 4.174, 11.763], [8.269, 8.622, 14.272], [1.107, 9.356, 12.118], [0.52, 1.571, 11.834], [9.042, 1.168, 9.388], [2.65, 5.409, 5.593], [6.499, 6.269, 8.562], [6.248, 2.102, 9.967], [4.184, 0.282, 6.015], [2.167, 3.931, 6.134], [0.963, 5.521, 9.643], [8.343, 9.506, 8.032], [10.048, 2.59, 7.467], [7.672, 6.804, 9.558], [4.586, 4.148, 12.287], [9.527, 10.202, 8.929], [7.925, 5.696, 10.732], [0.786, 3.398, 5.431], [2.175, 8.158, 11.956], [1.578, 0.386, 11.7], [9.567, 9.366, 10.326], [3.106, 8.439, 10.614], [0.952, 5.353, 11.247], [2.064, 4.099, 7.768], [3.202, 9.726, 9.571], [2.194, 9.336, 15.521], [1.741, 9.798, 5.795], [8.677, 4.265, 10.868], [8.673, 8.107, 7.237], [3.147, 9.31, 7.993], [7.096, 9.394, 15.112], [4.008, 7.308, 15.654], [8.157, 9.239, 11.188], [3.262, 2.797, 5.729], [2.335, 5.307, 8.839], [7.259, 8.177, 10.315], [7.584, 0.238, 11.307], [6.994, 1.735, 11.371], [8.175, 8.591, 12.653], [0.245, 10.005, 6.329], [3.323, 3.49, 22.608], [4.568, 3.486, 19.022], [-0.381, 8.827, 17.197], [0.882, 3.489, 22.668], [5.827, 3.567, 17.142], [2.031, 5.238, 22.242], [8.531, 8.738, 20.654], [4.932, 2.803, 13.738], [9.943, 6.988, 21.144], [8.572, 10.493, 22.604], [9.626, 6.955, 19.021], [4.331, 5.08, 17.065], [2.838, 0.632, 12.745], [9.708, 10.674, 19.125], [9.829, 3.097, 19.007], [8.571, 3.493, 22.606], [6.13, 3.49, 22.661], [2.03, 1.738, 22.242], [5.811, 1.741, 20.843], [1.418, 6.849, 15.172], [7.277, 5.24, 22.235], [8.172, 5.536, 18.478], [0.882, 10.487, 22.667], [9.944, 3.49, 21.138], [8.534, 1.746, 20.65], [3.068, 5.095, 18.575], [8.278, 1.761, 18.342], [4.47, 10.518, 19.089], [2.045, 3.298, 18.488], [7.244, 1.98, 16.616], [2.03, 8.737, 22.244], [7.277, 3.622, 18.583], [5.372, 6.98, 17.089], [4.692, 6.991, 21.134], [5.807, 5.241, 20.844], [7.278, 8.739, 22.236], [1.919, 10.682, 19.055], [0.691, 1.707, 18.428], [3.283, 1.741, 20.656], [7.226, 7.417, 18.204], [6.131, 6.991, 22.659], [3.324, 10.493, 22.613], [3.532, 1.717, 18.506], [3.282, 8.744, 20.657], [8.644, 8.862, 18.571], [7.28, 1.741, 22.233], [0.559, 1.739, 20.852], [9.946, 10.488, 21.137], [5.012, 9.076, 17.113], [2.879, 0.766, 14.758], [9.374, 5.213, 16.95], [4.693, 3.49, 21.135], [9.713, 3.829, 14.346], [4.855, 1.788, 17.093], [7.385, 10.36, 18.028], [0.557, 5.241, 20.856], [0.884, 6.988, 22.674], [3.326, 6.991, 22.61], [9.614, 9.438, 14.597], [6.131, 10.491, 22.662], [6.066, 3.83, 15.014], [2.99, 2.781, 14.346], [8.528, 5.246, 20.651], [3.28, 5.244, 20.654], [8.572, 6.99, 22.615], [2.189, 1.137, 16.877], [0.559, 8.734, 20.855], [6.122, 10.641, 16.328], [4.692, 10.491, 21.138], [0.222, 10.324, 15.854], [4.887, 11.355, 14.821], [5.808, 8.741, 20.845], [8.234, 4.92, 15.003], [0.266, 6.822, 16.892], [6.807, 5.458, 16.841], [0.864, 1.12, 14.552], [7.98, 3.046, 11.673], [4.453, 6.947, 18.9], [1.943, 6.673, 18.15], [9.869, 1.328, 16.961], [0.901, 2.878, 13.387], [8.379, 7.066, 14.77], [3.082, 8.962, 18.385]]}, "run_times": ["melt and quench of 2 cells with the learned potential PET-MAD, 64 runs (155 atoms): 1,972 to 4,486 s each on 4 vCPUs (AMD EPYC, Intel Xeon).", "r²SCAN relaxation in VASP, 128 runs (155 atoms): 1,279 to 12,850 s each on 16 vCPUs (AMD EPYC, Intel Xeon).", "HSE06 single point in VASP, 4 runs (155 atoms): 1,274 to 2,523 s each on 16 vCPUs (AMD EPYC, Intel Xeon)."]}